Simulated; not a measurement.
{"formula": "MoCo2Ir", "space_group": "Cmcm", "property": "Mössbauer parameters", "of": {"nucleus": "193Ir"}, "method": {"name": "r²SCAN", "program": "dft", "known_error": "These runs use the DFT code's usual PAW data, as the ground state did."}, "notes": ["The hyperfine field rests on the calculated magnetic order, leaves out its orbital and dipolar parts, which can be as large, and isn't given as a value. It has hardly been tested at this nucleus, and may be several times off.", "Spin–orbit coupling is left out, which can move the gradients at and beside Ir. In our tests it moved some heavy elements' by next to nothing, and Bi's in Bi₂Se₃ by over half.", "The gradients are those of the magnetic state, whose order, uneven filling of the orbitals or slight distortion can give a site a gradient or an asymmetry that the structure's symmetry forbids.", "The remaining notes are on the crystal's structure and ground state.", "r²SCAN puts the magnetic metals Cr, Fe and Co too low in energy beside many of their compounds, so one that has been made can seem unstable, most of all where that element is among its competing phases.", "r²SCAN can give a metal moments that are too large, or that the real one lacks, and can choose the wrong order."], "structure": {"cell": {"a": 5.336, "b": 8.961, "c": 4.216}, "sites": [["Mo", "4c", 0, 0.1633, 0.25], ["Co", "8g", 0.2454, 0.9212, 0.25], ["Ir", "4c", 0, 0.6621, 0.25]], "relaxed_in": "r²SCAN", "starting_structure": "a calculated one from the Open Quantum Materials Database"}, "values": {"sites": {"Ir": {"isomer_shift_mm_per_s": 1.4, "quadrupole_splitting_mm_per_s": -0.57, "Vzz_1e21_V_per_m2": -3.73, "asymmetry": 0.02, "Vzz_axis": "along c", "contact_hyperfine_field_T": null}}}, "ground_state": {"method": "r²SCAN", "program": "dft", "energy_above_hull_meV_per_atom": 84, "magnetic_order": "antiferromagnetic"}, "notes_on_the_results": {"notes": ["The parameters are for atoms at rest. Velocities are for the γ ray of 73 keV. The splitting has the sign of eQVzz, for the ground level's tabulated quadrupole moment Q of +751 mb (Stone, IAEA, INDC(NDS)-0833, 2021).", "At Ir the calculation gives a contact hyperfine field of size 26.9 T.", "By Löwdin's projections in the DFT code, Ir's d orbitals hold 7.96 electrons, and dxy + dx²−y² − (dxz + dyz)/2 − dz² is −0.01, with z along the axis of Vzz. These counts move charge from anions to cations, so they compare only between sites with like neighbours, and to about 0.03 electron. A positive imbalance makes Vzz more positive, but uneven p orbitals, which aren't counted, often outweigh it.", "The isomer shift is against Ir metal, from the density at the nucleus by a straight line that is fitted to the measured shifts of 7 sites. So few sites make the known error itself unsure, and five of them are complex ions, which we calculated in salts of our own choice."]}, "run_times": {"this_property": ["r²SCAN single point with electric field gradients (16 atoms, 936 k-points, spin-polarised): 3.2 min on 16 vCPUs (Intel Xeon).", "r²SCAN single point with electric field gradients on a coarser k-mesh as a check (16 atoms, 432 k-points, spin-polarised): 66 s on 16 vCPUs (Intel Xeon).", "r²SCAN single point (16 atoms, 432 k-points, spin-polarised): 48 s on 16 vCPUs (AMD EPYC).", "Together these used 82 vCPU-minutes."]}}